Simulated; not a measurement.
{"formula": "CsCuNpSe3", "space_group": "Cmcm", "property": "electric field gradients and quadrupole couplings", "method": {"name": "r²SCAN+rVV10", "program": "dft", "known_error": "In our tests on 74 crystals, none a known magnet or with a U, 83 quadrupole couplings lay typically 10% from the measured ones, but small ones can be far off, and in four salts with nearly degenerate d orbitals Fe's Mössbauer splittings were mostly 1.6 to 3 times too large."}, "notes": ["The gradients are for atoms at rest. Vzz is the tensor's principal value of largest size. A coupling is the size of eQVzz/h, for the isotope's tabulated quadrupole moment Q (Stone, IAEA, INDC(NDS)-0833, 2021). A site's number counts its element's sites in the structure's order.", "Spin–orbit coupling is left out, which can move the gradients at and beside Np. In our tests it moved some heavy elements' by next to nothing, and Bi's in Bi₂Se₃ by over half.", "The gradients are those of the magnetic state, whose order, uneven filling of the orbitals or slight distortion can give a site a gradient or an asymmetry that the structure's symmetry forbids. Where it makes a site's atoms differ, the largest is given. An NQR line leaves out the hyperfine field of that order, which would split it.", "The remaining notes are on the crystal's structure and ground state.", "A partly filled 5f shell has several states in r²SCAN, and a calculation can end in one that is up to 0.1 eV per atom above the lowest, with another gap and another ranking of the magnetic orders.", "The ground state's moments on neptunium are the spins alone, without the orbital moments that spin–orbit coupling brings. The real moments on neptunium, and their order, may be quite different, or they may vanish.", "r²SCAN puts the filled 5f levels of neptunium too high and the empty ones too low, so the real gap may be much wider than r²SCAN's.", "r²SCAN+rVV10 can choose the wrong magnetic order, or give one to a crystal that really has none."], "caution": "Some of these results are doubtful; see the notes after them.", "structure": {"cell": {"a": 4.121, "b": 15.676, "c": 10.689}, "sites": [["Cs", "4c", 0, 0.2586, 0.25], ["Cu", "4c", 0, 0.5349, 0.25], ["Np", "4a", 0, 0, 0], ["Se", "4c", 0, 0.9453, 0.25], ["Se", "8f", 0, 0.3821, 0.5589]], "relaxed_in": "r²SCAN+rVV10", "starting_structure": "a calculated one from the Open Quantum Materials Database"}, "values": {"sites": {"Cs": {"Vzz_1e21_V_per_m2": 5.94, "asymmetry": 0.73, "isotope": "133Cs", "quadrupole_coupling_size_MHz": 0.492, "highest_NQR_line_MHz": 0.1}, "Cu": {"Vzz_1e21_V_per_m2": -0.61, "asymmetry": 0.5, "Vzz_axis": "along a", "isotope": "63Cu", "quadrupole_coupling_size_MHz": 3.27, "highest_NQR_line_MHz": 1.7}, "Np": {"Vzz_1e21_V_per_m2": null}, "Se1": {"Vzz_1e21_V_per_m2": 9.19, "asymmetry": 0.38}, "Se2": {"Vzz_1e21_V_per_m2": 10.0, "asymmetry": 0.06}}}, "ground_state": {"method": "r²SCAN+rVV10", "program": "dft", "energy_above_hull_meV_per_atom": 0, "magnetic_order": "antiferromagnetic"}, "notes_on_the_results": {"notes": ["In 10²¹ V/m², Vzz comes out as +8.97 (asymmetry 0.93) at Np. That isn't given as a value, since the f shell may be partly filled, and this calculation can't be relied on for which of its orbitals are filled.", "By Löwdin's projections, Cu's d orbitals hold 9.75 electrons, and dxy + dx²−y² − (dxz + dyz)/2 − dz² is −0.03, with z along the axis of Vzz. These counts move charge from anions to cations, so they compare only between sites with like neighbours, and to about 0.03 electron. A positive imbalance makes Vzz more positive, but uneven p orbitals, which aren't counted, often outweigh it.", "Where the asymmetry is near 1, Vzz's sign and axis say little."]}, "run_times": {"this_property": ["r²SCAN+rVV10 single point with electric field gradients (12 atoms, 120 k-points, spin-polarised): 2.3 min on 16 vCPUs (Intel Xeon).", "r²SCAN+rVV10 single point (12 atoms, 120 k-points, spin-polarised): 55 s on 16 vCPUs (AMD EPYC).", "Together these used 51 vCPU-minutes."]}}